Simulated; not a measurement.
{"formula": "Y2NCl3", "space_group": "Pbcn", "property": "infrared spectrum", "method": {"name": "r²SCAN, from the harmonic vibrations at Γ and the Born charges", "program": "dft", "known_error": "In our tests of r²SCAN on 200 measured infrared and Raman lines of 41 crystals, half of the frequencies were within 1.6% and nine in ten within 7%, soft ones worst, but no intensity was compared with a measurement."}, "notes": ["By symmetry, the optical modes are 8Ag + 10B1g + 8B2g + 10B3g, seen in Raman spectra alone; 9B1u + 7B2u + 9B3u, seen in infrared spectra alone; and 8Au, seen in neither.", "Only a few kinds of bond are examined in naming a mode's motion, so it may also stretch others.", "The lines are at their harmonic, transverse frequencies. Stability away from Γ wasn't calculated. Intensities are areas, averaged over directions and for a mole of the formula as it's written. A relative one has the largest as 100, and is null where symmetry forbids the line. Brackets give the direction of the field that is absorbed. Only the main shares of the kinetic energy are given.", "The remaining notes are on the crystal's structure and ground state.", "The gap of a halide in r²SCAN is typically 25 to 35% too narrow, by our tests."], "values": {"infrared_active_lines": 25, "strongest_line_cm-1": 432, "its_intensity_km_per_mol": 1496, "total_intensity_km_per_mol": 3734, "highest_polar_longitudinal_frequency_cm-1": 609, "lines": [{"frequency_cm-1": 45, "symmetry": "B3u (∥ a)", "relative_intensity": 0, "raman_active": false, "kinetic_energy": "Y 68%, Cl 27%"}, {"frequency_cm-1": 54, "symmetry": "B3g", "relative_intensity": null, "raman_active": true, "kinetic_energy": "Cl 75%, Y 25%"}, {"frequency_cm-1": 56, "symmetry": "Ag", "relative_intensity": null, "raman_active": true, "kinetic_energy": "Cl 99%"}, {"frequency_cm-1": 58, "symmetry": "B1g", "relative_intensity": null, "raman_active": true, "kinetic_energy": "Cl 92%"}, {"frequency_cm-1": 58, "symmetry": "B1u (∥ c)", "relative_intensity": 0, "raman_active": false, "kinetic_energy": "Cl 92%"}, {"frequency_cm-1": 67, "symmetry": "Au", "relative_intensity": null, "raman_active": false, "kinetic_energy": "Y 71%, Cl 23%"}, {"frequency_cm-1": 71, "symmetry": "B2u (∥ b)", "relative_intensity": 1, "raman_active": false, "kinetic_energy": "Cl 83%"}, {"frequency_cm-1": 74, "symmetry": "B3g", "relative_intensity": null, "raman_active": true, "kinetic_energy": "Cl 99%"}, {"frequency_cm-1": 89, "symmetry": "B1g", "relative_intensity": null, "raman_active": true, "kinetic_energy": "Y 70%, Cl 30%"}, {"frequency_cm-1": 97, "symmetry": "B1u (∥ c)", "relative_intensity": 3, "raman_active": false, "kinetic_energy": "Cl 88%"}, {"frequency_cm-1": 97, "symmetry": "Ag", "relative_intensity": null, "raman_active": true, "kinetic_energy": "Cl 58%, Y 39%"}, {"frequency_cm-1": 98, "symmetry": "B3u (∥ a)", "relative_intensity": 0, "raman_active": false, "kinetic_energy": "Cl 78%, Y 20%"}, {"frequency_cm-1": 106, "symmetry": "B2g", "relative_intensity": null, "raman_active": true, "kinetic_energy": "Cl 63%, Y 34%"}, {"frequency_cm-1": 111, "symmetry": "B1u (∥ c)", "relative_intensity": 0, "raman_active": false, "kinetic_energy": "Cl 65%, Y 34%"}, {"frequency_cm-1": 114, "symmetry": "B3g", "relative_intensity": null, "raman_active": true, "kinetic_energy": "Y 65%, Cl 35%"}, {"frequency_cm-1": 117, "symmetry": "Au", "relative_intensity": null, "raman_active": false, "kinetic_energy": "Cl 96%"}, {"frequency_cm-1": 124, "symmetry": "Ag", "relative_intensity": null, "raman_active": true, "kinetic_energy": "Cl 92%"}, {"frequency_cm-1": 124, "symmetry": "B2g", "relative_intensity": null, "raman_active": true, "kinetic_energy": "Cl 79%, Y 21%"}, {"frequency_cm-1": 125, "symmetry": "B1g", "relative_intensity": null, "raman_active": true, "kinetic_energy": "Cl 78%, Y 21%"}, {"frequency_cm-1": 127, "symmetry": "B3u (∥ a)", "relative_intensity": 3, "raman_active": false, "kinetic_energy": "Cl 75%, Y 23%"}, {"frequency_cm-1": 129, "symmetry": "B1u (∥ c)", "relative_intensity": 5, "raman_active": false, "kinetic_energy": "Y 54%, Cl 43%"}, {"frequency_cm-1": 138, "symmetry": "B3u (∥ a)", "relative_intensity": 0, "raman_active": false, "kinetic_energy": "Cl 89%"}, {"frequency_cm-1": 139, "symmetry": "B1g", "relative_intensity": null, "raman_active": true, "kinetic_energy": "Y 89%"}, {"frequency_cm-1": 139, "symmetry": "Au", "relative_intensity": null, "raman_active": false, "kinetic_energy": "Y 86%"}, {"frequency_cm-1": 141, "symmetry": "B1u (∥ c)", "relative_intensity": 3, "raman_active": false, "kinetic_energy": "Y 52%, Cl 44%"}, {"frequency_cm-1": 144, "symmetry": "B2g", "relative_intensity": null, "raman_active": true, "kinetic_energy": "Y 64%, Cl 36%"}, {"frequency_cm-1": 150, "symmetry": "B2u (∥ b)", "relative_intensity": 0, "raman_active": false, "kinetic_energy": "Y 88%"}, {"frequency_cm-1": 150, "symmetry": "Ag", "relative_intensity": null, "raman_active": true, "kinetic_energy": "Y 59%, Cl 41%"}, {"frequency_cm-1": 150, "symmetry": "B3g", "relative_intensity": null, "raman_active": true, "kinetic_energy": "Y 96%"}, {"frequency_cm-1": 157, "symmetry": "B1u (∥ c)", "relative_intensity": 2, "raman_active": false, "kinetic_energy": "Cl 49%, Y 48%"}, {"frequency_cm-1": 159, "symmetry": "B2g", "relative_intensity": null, "raman_active": true, "kinetic_energy": "Cl 55%, Y 45%"}, {"frequency_cm-1": 162, "symmetry": "B3u (∥ a)", "relative_intensity": 0, "raman_active": false, "kinetic_energy": "Y 82%, Cl 18%"}, {"frequency_cm-1": 171, "symmetry": "Au", "relative_intensity": null, "raman_active": false, "kinetic_energy": "Cl 93%"}, {"frequency_cm-1": 172, "symmetry": "B1g", "relative_intensity": null, "raman_active": true, "kinetic_energy": "Cl 92%"}, {"frequency_cm-1": 179, "symmetry": "B2u (∥ b)", "relative_intensity": 15, "raman_active": false, "kinetic_energy": "Cl 86%"}, {"frequency_cm-1": 181, "symmetry": "Ag", "relative_intensity": null, "raman_active": true, "kinetic_energy": "Y 81%, Cl 19%"}, {"frequency_cm-1": 182, "symmetry": "B3u (∥ a)", "relative_intensity": 6, "raman_active": false, "kinetic_energy": "Cl 90%"}, {"frequency_cm-1": 184, "symmetry": "Au", "relative_intensity": null, "raman_active": false, "kinetic_energy": "Cl 79%, Y 21%"}, {"frequency_cm-1": 191, "symmetry": "B2g", "relative_intensity": null, "raman_active": true, "kinetic_energy": "Cl 83%, Y 17%"}, {"frequency_cm-1": 196, "symmetry": "B3g", "relative_intensity": null, "raman_active": true, "kinetic_energy": "Cl 79%, Y 20%"}, {"frequency_cm-1": 200, "symmetry": "B2u (∥ b)", "relative_intensity": 5, "raman_active": false, "kinetic_energy": "Cl 88%"}, {"frequency_cm-1": 205, "symmetry": "B3g", "relative_intensity": null, "raman_active": true, "kinetic_energy": "Cl 74%, Y 24%"}, {"frequency_cm-1": 219, "symmetry": "B2u (∥ b)", "relative_intensity": 9, "raman_active": false, "kinetic_energy": "Cl 85%"}, {"frequency_cm-1": 221, "symmetry": "B3g", "relative_intensity": null, "raman_active": true, "kinetic_energy": "Y 65%, Cl 33%"}, {"frequency_cm-1": 230, "symmetry": "Au", "relative_intensity": null, "raman_active": false, "kinetic_energy": "Y 97%"}, {"frequency_cm-1": 230, "symmetry": "B1g", "relative_intensity": null, "raman_active": true, "kinetic_energy": "Y 87%"}, {"frequency_cm-1": 233, "symmetry": "Ag", "relative_intensity": null, "raman_active": true, "kinetic_energy": "Cl 88%"}, {"frequency_cm-1": 237, "symmetry": "B1u (∥ c)", "relative_intensity": 2, "raman_active": false, "kinetic_energy": "Cl 82%, Y 18%"}, {"frequency_cm-1": 241, "symmetry": "B2u (∥ b)", "relative_intensity": 0, "raman_active": false, "kinetic_energy": "Y 92%"}, {"frequency_cm-1": 246, "symmetry": "B3u (∥ a)", "relative_intensity": 23, "raman_active": false, "kinetic_energy": "Cl 83%, Y 16%"}, {"frequency_cm-1": 248, "symmetry": "B2g", "relative_intensity": null, "raman_active": true, "kinetic_energy": "Y 67%, Cl 33%"}, {"frequency_cm-1": 250, "symmetry": "B1g", "relative_intensity": null, "raman_active": true, "kinetic_energy": "Cl 84%"}, {"frequency_cm-1": 256, "symmetry": "Au", "relative_intensity": null, "raman_active": false, "kinetic_energy": "Cl 92%"}, {"frequency_cm-1": 275, "symmetry": "Ag", "relative_intensity": null, "raman_active": true, "kinetic_energy": "Y 99%"}, {"frequency_cm-1": 296, "symmetry": "B1g", "relative_intensity": null, "raman_active": true, "kinetic_energy": "Cl 99%"}, {"frequency_cm-1": 296, "symmetry": "B3g", "relative_intensity": null, "raman_active": true, "kinetic_energy": "Cl 99%"}, {"frequency_cm-1": 321, "symmetry": "B2g", "relative_intensity": null, "raman_active": true, "kinetic_energy": "Y 51%, Cl 48%"}, {"frequency_cm-1": 410, "symmetry": "B2g", "relative_intensity": null, "raman_active": true, "kinetic_energy": "N 94%", "motion": "stretches Y–N"}, {"frequency_cm-1": 411, "symmetry": "Ag", "relative_intensity": null, "raman_active": true, "kinetic_energy": "N 95%", "motion": "stretches Y–N"}, {"frequency_cm-1": 430, "symmetry": "B3u (∥ a)", "relative_intensity": 2, "raman_active": false, "kinetic_energy": "N 93%", "motion": "stretches Y–N"}, {"frequency_cm-1": 431, "symmetry": "B3g", "relative_intensity": null, "raman_active": true, "kinetic_energy": "N 96%", "motion": "stretches Y–N"}, {"frequency_cm-1": 432, "symmetry": "B1u (∥ c)", "relative_intensity": 100, "raman_active": false, "kinetic_energy": "N 93%", "motion": "stretches Y–N"}, {"frequency_cm-1": 432, "symmetry": "B1g", "relative_intensity": null, "raman_active": true, "kinetic_energy": "N 97%", "motion": "stretches Y–N"}, {"frequency_cm-1": 507, "symmetry": "B2u (∥ b)", "relative_intensity": 33, "raman_active": false, "kinetic_energy": "N 91%", "motion": "stretches Y–N"}, {"frequency_cm-1": 515, "symmetry": "Au", "relative_intensity": null, "raman_active": false, "kinetic_energy": "N 91%", "motion": "stretches Y–N"}, {"frequency_cm-1": 538, "symmetry": "B3u (∥ a)", "relative_intensity": 33, "raman_active": false, "kinetic_energy": "N 92%", "motion": "stretches Y–N"}, {"frequency_cm-1": 591, "symmetry": "B1u (∥ c)", "relative_intensity": 3, "raman_active": false, "kinetic_energy": "N 90%", "motion": "stretches Y–N"}, {"frequency_cm-1": 631, "symmetry": "B1g", "relative_intensity": null, "raman_active": true, "kinetic_energy": "N 98%", "motion": "stretches Y–N"}, {"frequency_cm-1": 636, "symmetry": "B3g", "relative_intensity": null, "raman_active": true, "kinetic_energy": "N 99%", "motion": "stretches Y–N"}]}, "structure": {"cell": {"a": 12.832, "b": 6.686, "c": 6.115}, "sites": [["Y", "8d", 0.0915, 0.1706, 0.0086], ["N", "4c", 0, 0.9869, 0.25], ["Cl", "4c", 0, 0.4922, 0.25], ["Cl", "8d", 0.2236, 0.1345, 0.3865]], "relaxed_in": "r²SCAN", "starting_structure": "a calculated one from the Materials Cloud three-dimensional crystals database, as copied in the data set Massive Atomic Diversity"}, "ground_state": {"method": "r²SCAN", "program": "dft", "energy_above_hull_meV_per_atom": 0, "magnetic_order": "none"}, "notes_on_the_results": {"notes": ["The Born charges, as means over directions and each element's atoms, are 3.63 for Y, −3.25 for N and −1.34 for Cl. A line's dipole needn't follow from the mean Born charges, since their principal values run from −4.33 to −2.63 for N and from −2.16 to −0.68 for Cl."]}, "run_times": {"this_property": ["r²SCAN DFPT Γ-point phonons, permittivity and Born charges with their ground state (24 atoms, 18 k-points, further k-points of its own for the field's response): 79 s on 16 vCPUs (Intel Xeon)."]}}